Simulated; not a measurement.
{"material": "ScNi₂Ga on O-terminated diamond(001)", "family": "contacts to diamond", "design": {"semiconductor": "diamond", "face": "(001)", "contact": "ScNi2Ga", "termination": "O"}, "name": "ScNi₂Ga on O-terminated diamond(001)", "semiconductor": "diamond", "semiconductor_face": "(001)", "contact": "ScNi2Ga", "contact_structure": "relaxed from COD 1523490", "contact_space_group": "Fm-3m", "spin": "none, so any magnetic order is left out", "terminating_element": "O", "segregated_element": null, "method": "Periodic cells of alternating semiconductor and contact, each with two interfaces and its own orientation of the contact, which takes the strain. The learned potential PET-MAD chose each cell's endings and arrangement. Our DFT code then relaxed all but the semiconductor's middle in r²SCAN (PAW, 480 eV). A barrier joins r²SCAN's Fermi level to the bulk's HSE06 band edges through the electrostatic potential in that middle, with spin–orbit coupling in the valence edge. It and the interface energy are means of the cell's two interfaces. The interface energy is against the bulk semiconductor and the strained contact, whose strain energy is the learned potential's, at the chemical potentials given, which are in the middle of any range that is left free, and against the pure element for any added atoms. That with no reservoir has each cell at the potentials that favour it least, of those that the two crystals allow. A relaxation has settled once its forces are under 0.12 eV/Å and the next step promises under 0.03 eV, or once they are under 0.35 eV/Å and two steps have gained under 0.03 eV.", "check_against_measurements": {"summary": "This method failed its comparison with measurements on such contacts. Against published hole barriers of 38 contacts on bare or terminated diamond, it was 0.62 eV off (root mean square), and 0.31 eV too high on average. The difference between two contacts or terminations was 0.66 eV off, which ties with the 0.67 eV of predicting none. Compounds and interface energies are unchecked. That comparison came before terminated faces were made to keep their order, and a rerun of most of those cases was no better. The calculated gap is 5.30 eV, against a measured 5.47 (as quoted by Baumann and Nemanich, Journal of Applied Physics 83, 2072, 1998). So these values are this method's, and aren't known to be a real contact's.", "properties": {}}, "notes": ["with one cell, the barrier is that of the arrangement found, and another search could give a different one", "the interface energy includes the added atoms' binding, against their own gas or crystal, so it can be negative", "every interface is clean and at 0 K; the search lets the outer 3 to 4 Å of each crystal mix, which for a reactive metal can take up most or all of the contact, as that may be only 11 Å thick", "the search is short and can miss the lowest arrangement, and the barriers have no image lowering or band bending", "the k-mesh is shifted to leave out the zone's centre, so states at a band's very edge aren't sampled; a negative barrier means that the Fermi level lies in the band, and its size is rough", "VASP supplied the band edges' small steps from the k-mesh to the true extrema, and the spin–orbit shift", "each face has one terminating atom for each of its outer atoms, and the search favoured arrangements that keep that layer on it under the contact"], "electron_barrier_eV": 3.36, "hole_barrier_eV": 1.94, "hse06_band_gap_eV": 5.3, "interface_energy_J_per_m2": -4.36, "interface_energy_with_no_reservoir_J_per_m2": -3.98, "values_are": "means over the cells", "cells_without_a_result": 0, "barrier_standard_error_eV": 0.52, "barrier_standard_error_is": "from the 0.52 eV by which such a contact's cells usually scatter", "chemical_potentials_against_the_elements_eV": {"C": 0.0, "Sc": -0.76, "Ni": -0.38, "Ga": -0.76}, "cells": [{"contact_face": "(100)", "contact_strains_percent": [-6.0, -6.0], "area_angstrom2": 31.7, "formula": "C100Ga10Ni16O10Sc10", "electron_barrier_eV": 3.36, "hole_barrier_eV": 1.94, "interface_energy_J_per_m2": -4.36, "k_mesh": [6, 6, 1], "largest_force_eV_per_angstrom": 0.245, "relaxation_settled": true, "thickest_mixed_layer_angstrom": 0.0, "contact_atoms": 36, "contact_atoms_over_3.6_angstrom_from_the_semiconductors": 32, "structure_from_the_learned_potential": {"lattice_angstrom": [[2.518, 5.035, 0.0], [-5.035, 2.518, 0.0], [-0.685, 0.769, 37.195]], "species": ["Ga", "Ga", "Sc", "Sc", "Ni", "Ni", "Ni", "Ni", "Ga", "Ga", "Sc", "Sc", "O", "O", "O", "O", "O", "C", "C", "C", "C", "C", "C", "C", "C", "C", "C", "C", "C", "C", "C", "C", "C", "C", "C", "C", "C", "C", "C", "C", "C", "C", "C", "C", "C", "C", "C", "C", "C", "C", "C", "C", "C", "C", "C", "C", "C", "C", "C", "C", "C", "C", "C", "C", "C", "C", "C", "C", "C", "C", "C", "C", "C", "C", "C", "C", "C", "C", "C", "C", "C", "C", "C", "C", "C", "C", "C", "C", "C", "C", "C", "C", "C", "C", "C", "C", "C", "C", "C", "C", "C", "C", "C", "C", "C", "C", "C", "C", "C", "C", "C", "C", "C", "C", "C", "C", "C", "O", "O", "O", "O", "O", "Sc", "Sc", "Ga", "Ga", "Ni", "Ni", "Ni", "Ni", "Sc", "Sc", "Ga", "Ga", "Ni", "Ni", "Ni", "Ni", "Ga", "Ga", "Sc", "Sc", "Ni", "Ni", "Ni", "Ni"], "cartesian_positions_angstrom": [[0.164, 5.947, -16.846], [-3.852, 4.792, -16.752], [-1.329, 3.562, -16.484], [-2.351, 7.176, -16.416], [0.575, 4.033, -14.812], [-0.249, 1.712, -14.681], [-0.608, 5.969, -14.601], [-2.779, 4.929, -14.477], [-2.137, 2.82, -13.802], [-2.459, 7.205, -13.63], [1.009, 2.283, -12.131], [-1.057, 5.051, -12.089], [-2.502, 6.154, -11.134], [-2.498, 3.801, -11.079], [0.026, 3.734, -11.058], [-0.031, 1.177, -10.974], [-2.461, 1.285, -10.924], [-2.508, 5.86, -9.779], [-2.506, 4.172, -9.746], [-0.007, 3.349, -9.73], [-0.013, 1.657, -9.724], [-2.498, 1.269, -9.705], [-1.26, 6.242, -8.932], [1.271, 3.698, -8.924], [-1.255, 3.773, -8.902], [-3.777, 3.855, -8.902], [-1.252, 1.322, -8.889], [-3.786, 2.535, -8.06], [1.277, 5.024, -8.058], [-1.215, 5.02, -7.987], [-1.305, 2.539, -7.967], [-3.767, 5.037, -7.945], [-2.513, 7.559, -7.152], [0.023, 5.028, -7.126], [-2.535, 2.524, -7.111], [-2.504, 5.039, -7.093], [-0.006, 2.529, -7.09], [-0.001, 6.291, -6.232], [-0.007, 1.26, -6.229], [-2.5, 6.306, -6.234], [-2.521, 3.78, -6.218], [0.009, 3.783, -6.215], [-1.255, 6.296, -5.335], [-3.776, 3.782, -5.338], [1.273, 3.778, -5.339], [-1.262, 1.258, -5.339], [-1.257, 3.778, -5.334], [-3.775, 2.522, -4.451], [-1.258, 2.52, -4.451], [-1.262, 5.036, -4.448], [-3.776, 5.038, -4.448], [1.26, 5.035, -4.448], [0.0, 5.036, -3.561], [-2.518, 2.518, -3.561], [-2.518, 5.036, -3.561], [0.0, 0.0, -3.561], [0.0, 2.518, -3.561], [0.0, 6.294, -2.67], [-2.518, 3.777, -2.67], [-2.518, 6.294, -2.67], [0.0, 1.259, -2.67], [0.0, 3.777, -2.67], [1.259, 3.777, -1.78], [-1.259, 1.259, -1.78], [-1.259, 3.777, -1.78], [-1.259, 6.294, -1.78], [-3.777, 3.777, -1.78], [1.259, 5.036, -0.89], [-1.259, 2.518, -0.89], [-1.259, 5.036, -0.89], [-3.777, 2.518, -0.89], [1.259, 2.518, -0.89], [-2.518, 5.036, 0.0], [0.0, 0.0, 0.0], [0.0, 2.518, 0.0], [0.0, 5.036, 0.0], [-2.518, 2.518, 0.0], [-2.518, 6.294, 0.89], [0.0, 1.259, 0.89], [0.0, 3.777, 0.89], [-2.518, 1.259, 0.89], [-2.518, 3.777, 0.89], [-1.259, 3.777, 1.78], [-1.259, 6.294, 1.78], [-3.777, 3.777, 1.78], [1.259, 3.777, 1.78], [-1.259, 1.259, 1.78], [-1.259, 5.036, 2.67], [-3.777, 2.518, 2.67], [1.259, 2.518, 2.67], [1.259, 5.036, 2.67], [-1.259, 2.518, 2.67], [0.0, 2.518, 3.561], [0.0, 5.036, 3.561], [-2.518, 2.518, 3.561], [-2.518, 5.036, 3.561], [0.0, 0.0, 3.561], [-2.531, 3.782, 4.424], [0.013, 3.777, 4.429], [-0.021, 1.26, 4.456], [-2.49, 6.293, 4.457], [-0.012, 6.291, 4.481], [-1.264, 3.773, 5.273], [-3.82, 3.795, 5.313], [1.32, 3.763, 5.316], [-1.291, 1.265, 5.387], [-1.246, 6.275, 5.418], [-1.275, 2.594, 6.208], [-3.776, 5.033, 6.216], [-3.772, 2.593, 6.256], [-1.253, 4.933, 6.274], [1.261, 4.988, 6.27], [-0.008, 2.863, 7.018], [-2.514, 7.509, 7.066], [0.021, 4.542, 7.092], [-2.516, 2.954, 7.092], [-2.524, 4.605, 7.115], [-0.037, 2.287, 8.244], [-2.512, 7.27, 8.272], [-2.5, 2.484, 8.344], [0.052, 4.825, 8.44], [-2.488, 5.012, 8.452], [-0.934, 6.279, 9.389], [0.964, 3.272, 9.51], [-1.95, 3.826, 10.968], [-0.784, 0.777, 11.037], [-2.374, 6.185, 11.871], [-2.644, 1.857, 11.992], [0.182, 4.229, 11.96], [-4.02, 4.358, 11.992], [-1.893, 4.173, 13.782], [-0.66, 0.542, 13.837], [0.682, 3.026, 14.15], [-0.703, 6.734, 14.279], [-2.534, 6.113, 15.675], [-1.258, 2.384, 15.662], [-0.018, 4.844, 15.668], [-3.771, 3.647, 15.659], [-0.644, 0.471, 17.251], [-1.895, 4.248, 17.325], [-3.158, 1.738, 17.29], [0.62, 2.979, 17.298], [-3.813, 3.618, 18.931], [0.014, 4.871, 18.897], [-1.253, 2.344, 18.915], [-2.553, 6.157, 18.905]]}, "structure_relaxed_in_r2scan": {"lattice_angstrom": [[2.518, 5.035, 0.0], [-5.035, 2.518, 0.0], [-0.554, 0.722, 37.668]], "species": ["Ga", "Ga", "Sc", "Sc", "Ni", "Ni", "Ni", "Ni", "Ga", "Ga", "Sc", "Sc", "O", "O", "O", "O", "O", "C", "C", "C", "C", "C", "C", "C", "C", "C", "C", "C", "C", "C", "C", "C", "C", "C", "C", "C", "C", "C", "C", "C", "C", "C", "C", "C", "C", "C", "C", "C", "C", "C", "C", "C", "C", "C", "C", "C", "C", "C", "C", "C", "C", "C", "C", "C", "C", "C", "C", "C", "C", "C", "C", "C", "C", "C", "C", "C", "C", "C", "C", "C", "C", "C", "C", "C", "C", "C", "C", "C", "C", "C", "C", "C", "C", "C", "C", "C", "C", "C", "C", "C", "C", "C", "C", "C", "C", "C", "C", "C", "C", "C", "C", "C", "C", "C", "C", "C", "C", "O", "O", "O", "O", "O", "Sc", "Sc", "Ga", "Ga", "Ni", "Ni", "Ni", "Ni", "Sc", "Sc", "Ga", "Ga", "Ni", "Ni", "Ni", "Ni", "Ga", "Ga", "Sc", "Sc", "Ni", "Ni", "Ni", "Ni"], "cartesian_positions_angstrom": [[0.09, 6.084, -17.054], [-3.86, 4.822, -16.934], [-1.322, 3.66, -16.609], [-2.444, 7.246, -16.565], [0.231, 3.982, -14.388], [-0.164, 1.666, -14.799], [-0.594, 6.139, -14.815], [-2.854, 4.969, -14.649], [-1.986, 2.892, -13.915], [-2.57, 7.152, -13.764], [1.004, 2.309, -12.168], [-1.056, 5.034, -12.126], [-2.512, 6.156, -11.134], [-2.506, 3.799, -11.092], [0.018, 3.745, -11.048], [-0.035, 1.209, -10.991], [-2.476, 1.258, -10.93], [-2.511, 5.856, -9.792], [-2.516, 4.161, -9.763], [-0.016, 3.366, -9.729], [-0.018, 1.665, -9.735], [-2.511, 1.266, -9.714], [-1.267, 6.243, -8.935], [1.266, 3.697, -8.936], [-1.267, 3.773, -8.904], [-3.782, 3.848, -8.912], [-1.259, 1.314, -8.902], [-3.794, 2.532, -8.066], [1.274, 5.018, -8.067], [-1.211, 5.019, -7.99], [-1.306, 2.533, -7.979], [-3.769, 5.036, -7.954], [-2.519, 7.55, -7.155], [0.024, 5.028, -7.125], [-2.54, 2.521, -7.123], [-2.504, 5.027, -7.103], [-0.009, 2.529, -7.101], [0.0, 6.294, -6.236], [-0.005, 1.258, -6.24], [-2.514, 6.292, -6.238], [-2.524, 3.772, -6.22], [0.001, 3.778, -6.219], [-1.259, 6.296, -5.348], [-3.782, 3.773, -5.34], [1.261, 3.779, -5.338], [-1.258, 1.257, -5.346], [-1.262, 3.778, -5.331], [-3.776, 2.515, -4.451], [-1.258, 2.515, -4.451], [-1.261, 5.04, -4.45], [-3.777, 5.034, -4.451], [1.258, 5.037, -4.451], [0.0, 5.036, -3.561], [-2.518, 2.518, -3.561], [-2.518, 5.036, -3.561], [0.0, 0.0, -3.561], [0.0, 2.518, -3.561], [0.0, 6.294, -2.67], [-2.518, 3.777, -2.67], [-2.518, 6.294, -2.67], [0.0, 1.259, -2.67], [0.0, 3.777, -2.67], [1.259, 3.777, -1.78], [-1.259, 1.259, -1.78], [-1.259, 3.777, -1.78], [-1.259, 6.294, -1.78], [-3.777, 3.777, -1.78], [1.259, 5.036, -0.89], [-1.259, 2.518, -0.89], [-1.259, 5.036, -0.89], [-3.777, 2.518, -0.89], [1.259, 2.518, -0.89], [-2.518, 5.036, 0.0], [0.0, 0.0, 0.0], [0.0, 2.518, 0.0], [0.0, 5.036, 0.0], [-2.518, 2.518, 0.0], [-2.518, 6.294, 0.89], [0.0, 1.259, 0.89], [0.0, 3.777, 0.89], [-2.518, 1.259, 0.89], [-2.518, 3.777, 0.89], [-1.259, 3.777, 1.78], [-1.259, 6.294, 1.78], [-3.777, 3.777, 1.78], [1.259, 3.777, 1.78], [-1.259, 1.259, 1.78], [-1.259, 5.036, 2.67], [-3.777, 2.518, 2.67], [1.259, 2.518, 2.67], [1.259, 5.036, 2.67], [-1.259, 2.518, 2.67], [0.0, 2.518, 3.561], [0.0, 5.036, 3.561], [-2.518, 2.518, 3.561], [-2.518, 5.036, 3.561], [0.0, 0.0, 3.561], [-2.53, 3.782, 4.428], [0.01, 3.776, 4.431], [-0.022, 1.26, 4.456], [-2.495, 6.292, 4.46], [0.006, 6.291, 4.484], [-1.265, 3.775, 5.277], [-3.82, 3.789, 5.314], [1.312, 3.757, 5.319], [-1.279, 1.271, 5.398], [-1.237, 6.281, 5.401], [-1.273, 2.593, 6.222], [-3.766, 5.026, 6.223], [-3.78, 2.581, 6.256], [-1.254, 4.949, 6.27], [1.252, 4.986, 6.268], [-0.002, 2.862, 7.026], [-2.52, 7.517, 7.068], [0.008, 4.545, 7.092], [-2.526, 2.94, 7.094], [-2.516, 4.616, 7.117], [-0.03, 2.31, 8.256], [-2.51, 7.284, 8.27], [-2.514, 2.484, 8.348], [0.047, 4.831, 8.436], [-2.484, 5.015, 8.442], [-0.949, 6.259, 9.402], [0.973, 3.287, 9.547], [-1.982, 3.824, 11.036], [-0.836, 0.847, 11.113], [-2.419, 6.211, 11.758], [-2.71, 1.895, 12.142], [0.169, 4.259, 11.969], [-4.046, 4.437, 12.041], [-1.805, 4.251, 13.829], [-0.537, 0.585, 13.913], [0.755, 3.085, 14.22], [-0.574, 6.793, 14.427], [-2.458, 6.152, 15.802], [-1.147, 2.452, 15.814], [0.068, 4.868, 15.834], [-3.683, 3.716, 15.827], [-0.548, 0.522, 17.438], [-1.804, 4.294, 17.535], [-3.067, 1.778, 17.476], [0.713, 3.033, 17.507], [-3.725, 3.668, 19.17], [0.104, 4.917, 19.172], [-1.154, 2.374, 19.151], [-2.464, 6.195, 19.132]]}}], "notes_on_the_results": {"notes": ["the search could add or remove atoms at the chemical potentials given, as if from a reservoir, and the interface energy includes what that gained; had the two crystals been their only source, with pure elements left over, the same cells would give −3.98 J/m², or less if those elements reacted in turn"]}, "run_times": ["structure search with the learned potential PET-MAD (146 atoms): 1,477 s on 16 vCPUs (AMD EPYC).", "r²SCAN relaxation in our DFT code (146 atoms): 406 s on 16 vCPUs (Intel Xeon).", "r²SCAN single point in our DFT code (146 atoms): 1,009 s on 16 vCPUs (AMD EPYC)."]}